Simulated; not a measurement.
{"material": "Mo(110) on Nb₂O₅(110) (B-type pentoxide structure)", "family": "metal films on oxides and halides", "design": {"metal": "Mo(110)", "substrate": "Nb2O5(110)"}, "interface": "Mo(110) on Nb₂O₅(110) (B-type pentoxide structure)", "metal_structure": "bcc", "model": "A clean film on a clean face, at 0 K. It is strained to a common cell with at least six of its atoms to a layer, and never to a smaller one or a multiple of that, even where the two lattices match, so it usually meets the face at many different sites. The work of adhesion is the work to part them, or twice the metal's surface energy if that is less. The contact angle follows from it by the Young–Dupré equation.", "method": "r²SCAN+rVV10 with PAW at 450 eV, in the DFT code. The learned potential PET-MAD searched for the face's reconstruction and the film's placing, and DFT relaxed the lowest that it found, with the ceramic's lower half held and the film's outer layers rigid. There is no dipole correction. Each material's crystal and surface energy, and an insulator's band edges, were calculated once beforehand, and aren't among this design's timed runs.", "check_against_measurements": {"summary": "The work of adhesion was compared with published wetting, mostly read at second hand (Harding 1970, Ogino 1973, Li 1992, Gladkikh 2015, and others). Nearly all is of liquid drops, whose works were divided by 0.78, the median ratio of the liquids' measured tensions to the calculated surface energies. On 46 pairs, changes were 0.73 J/m² off, against 0.84 for predicting none, but changes of substrate alone were no better than predicting none, and Fe, Co and Ni on silica came out about 1 J/m² too low. So the least change is supported only for a change of metal. A single contact angle, fitted to all pairs, does better, at 0.60. Pairs that reacted in the laboratory were left out, though some are allowed here, such as Ti on MgO. The angle was not scored, and the height and the barrier are unchecked. Three pairs that were found later, on Y₂O₃ and BaTiO₃, were missed by 0.4 to 0.6 J/m², and leave those figures nearly as they are. Only 16 of the listed crystals were compared, so the rest are unchecked, as are films of Sb, Bi and compounds.", "properties": {"work of adhesion": {"bar": "missed, with an error in a change of 0.73 J/m² where at most 0.45 was allowed, and 73% of signs right where 80% were needed", "least_change_taken_as_resolved": "0.8 J/m²"}}, "failed": {"a work of adhesion's change between two substrates": "an error in a change of 0.68 J/m², against a bar of 0.45 and 0.60 for predicting no change"}}, "known_limit": "The work to part is the strained film's, while the metal's surface energy is the unstrained one. The contact angle, the cap on the work of adhesion and any interface energy therefore mix the two, and may be biased where the strain changes the film's area by over 5%, as it does in this cell. The size of that bias wasn't calculated.", "warnings": ["A barrier below about 1 eV may be no barrier at all, since r²SCAN's Fermi level stops near its own conduction edge, which lies up to 0.8 eV below HSE06's.", "There is no Hubbard U, and no spin unless the metal is a magnet, so electrons that pass to the oxide's cations are poorly described."], "work_of_adhesion_J_per_m2": 1.87, "work_to_part_J_per_m2": 1.87, "work_to_part_before_sides_relax_J_per_m2": 4.11, "work_to_part_by_PET_MAD_J_per_m2": 1.45, "given_back_as_sides_relax_J_per_m2": {"film": 0.26, "ceramic": 1.98}, "contact_angle_degrees": 117, "metal_surface_energy_J_per_m2": 3.37, "ceramic_surface_energy_mean_of_both_faces_J_per_m2": 1.24, "first_layer_above_highest_ceramic_atom_angstrom": 1.38, "first_layer_to_nearest_ceramic_atom": {"Mo–O": {"least_angstrom": 2.03, "mean_angstrom": 2.16, "film_atoms": 10, "film_atoms_near_the_least": 10, "near_means_within_angstrom": 0.35}, "Mo–Nb": {"least_angstrom": 2.48, "mean_angstrom": 3.05, "film_atoms": 10, "film_atoms_near_the_least": 3, "near_means_within_angstrom": 0.35}}, "in_the_top_angstrom_of_a_cell_of_the_bare_face": "2 O and 1 Nb", "area_angstrom2": 73.6, "film_principal_strains": [0.0427, 0.0099], "angle_as_laid_between_film_shortest_in_plane_bond_and_face_shortest_repeat_degrees": 0.0, "k_mesh": [5, 2, 1], "electron_barrier_with_HSE06_edges_eV": 0.4, "ceramic_HSE06_gap_on_its_mesh_eV": 4.18, "barrier_range_over_the_middle_atoms_eV": 1.03, "barrier_definition": "The bulk's HSE06 conduction edge, lined up on the electrostatic potential at the slab's middle atoms, less the slab's r²SCAN+rVV10 Fermi level. The range is the span of those atoms' line-ups. That span is between single sites of a thin, relaxed slab, and isn't the mean's error. In 173 test designs the innermost atoms alone moved the mean by at most about 0.25 eV.", "bulk_HSE06_and_r2SCAN_edges_seconds_on_16_CPUs": 34, "crystals": ["Nb₂O₅ is indexed in C2/c, with a = 12.775 Å, b = 4.868 Å, c = 5.549 Å, β = 105.1°, as DFT relaxed it. It started from the Crystallography Open Database's entry 1528678, which PET-MAD relaxed first."], "structure_relaxed_by_PET_MAD": {"cell_angstrom": [[5.549, 0.0, 0.0], [2.229, 13.261, 0.0], [0.0, 0.0, 27.589]], "elements": ["O", "O", "Nb", "Nb", "O", "O", "O", "O", "O", "O", "Nb", "Nb", "O", "O", "O", "O", "Nb", "Nb", "O", "O", "O", "O", "O", "O", "Nb", "Nb", "O", "O", "O", "O", "Nb", "Nb", "O", "O", "O", "O", "O", "O", "Nb", "Nb", "O", "O", "O", "O", "Nb", "Nb", "O", "O", "O", "O", "O", "O", "Nb", "Nb", "O", "O", "Mo", "Mo", "Mo", "Mo", "Mo", "Mo", "Mo", "Mo", "Mo", "Mo", "Mo", "Mo", "Mo", "Mo", "Mo", "Mo", "Mo", "Mo", "Mo", "Mo", "Mo", "Mo", "Mo", "Mo", "Mo", "Mo", "Mo", "Mo", "Mo", "Mo", "Mo", "Mo", "Mo", "Mo", "Mo", "Mo", "Mo", "Mo", "Mo", "Mo"], "positions_angstrom": [[5.2, 4.59, 5.5], [3.54, 11.22, 5.5], [5.746, 2.82, 6.123], [4.086, 9.451, 6.123], [0.238, 0.98, 5.635], [4.127, 7.611, 5.635], [2.701, 0.565, 6.574], [6.59, 7.196, 6.574], [1.877, 3.055, 6.653], [5.766, 9.686, 6.653], [4.892, 6.073, 6.728], [3.232, 12.704, 6.728], [4.564, 2.692, 7.504], [2.904, 9.323, 7.504], [3.436, 5.454, 7.614], [7.324, 12.084, 7.614], [2.927, 1.779, 7.975], [6.816, 8.409, 7.975], [6.145, 5.135, 8.11], [4.485, 11.765, 8.11], [1.062, 0.92, 8.455], [4.951, 7.551, 8.455], [3.86, 0.566, 9.093], [2.2, 7.197, 9.093], [2.033, 5.09, 9.238], [5.922, 11.721, 9.238], [2.501, 3.235, 9.247], [6.39, 9.866, 9.247], [5.31, 2.885, 10.487], [3.663, 9.497, 10.39], [0.139, 1.109, 10.167], [4.057, 7.642, 10.164], [3.898, 5.555, 10.314], [2.225, 12.189, 10.335], [1.096, 5.235, 11.017], [5.006, 11.822, 10.95], [1.581, 0.952, 11.393], [5.54, 7.695, 11.252], [4.652, 4.399, 11.668], [2.954, 10.87, 11.458], [4.409, 0.727, 11.8], [2.761, 7.33, 11.748], [3.04, 3.642, 12.217], [6.999, 10.097, 12.08], [2.936, -0.095, 12.397], [1.22, 6.704, 12.439], [5.443, 3.24, 13.266], [3.872, 9.071, 13.553], [4.96, 5.721, 13.006], [3.73, 11.632, 13.079], [1.844, 5.66, 14.126], [6.143, 11.981, 13.846], [1.732, 2.828, 13.392], [5.498, 9.988, 13.421], [2.302, 0.991, 13.977], [6.35, 8.08, 13.842], [6.464, 1.052, 15.626], [9.283, 1.297, 15.567], [7.593, 3.937, 15.582], [10.35, 3.602, 15.336], [8.626, 6.469, 15.593], [5.65, 6.492, 15.351], [9.348, 9.099, 15.55], [6.714, 9.064, 15.633], [10.412, 11.642, 15.558], [7.61, 11.766, 15.436], [7.34, -0.189, 17.663], [4.565, -0.193, 17.612], [8.424, 2.489, 17.673], [5.648, 2.516, 17.622], [9.438, 5.149, 17.63], [6.564, 5.18, 17.652], [10.387, 7.804, 17.669], [7.613, 7.732, 17.701], [11.327, 10.439, 17.676], [8.542, 10.441, 17.684], [6.485, 1.15, 19.866], [9.259, 1.15, 19.866], [7.486, 3.802, 19.866], [10.26, 3.802, 19.866], [8.486, 6.454, 19.866], [5.712, 6.454, 19.866], [9.487, 9.106, 19.866], [6.712, 9.106, 19.866], [10.487, 11.759, 19.866], [7.713, 11.759, 19.866], [7.372, -0.176, 22.089], [4.598, -0.176, 22.089], [8.372, 2.476, 22.089], [5.598, 2.476, 22.089], [9.373, 5.128, 22.089], [6.599, 5.128, 22.089], [10.374, 7.78, 22.089], [7.599, 7.78, 22.089], [11.374, 10.433, 22.089], [8.6, 10.433, 22.089]]}, "structure_relaxed_by_DFT": {"cell_angstrom": [[5.549, 0.0, 0.0], [2.229, 13.261, 0.0], [0.0, 0.0, 27.589]], "elements": ["O", "O", "Nb", "Nb", "O", "O", "O", "O", "O", "O", "Nb", "Nb", "O", "O", "O", "O", "Nb", "Nb", "O", "O", "O", "O", "O", "O", "Nb", "Nb", "O", "O", "O", "O", "Nb", "Nb", "O", "O", "O", "O", "O", "O", "Nb", "Nb", "O", "O", "O", "O", "Nb", "Nb", "O", "O", "O", "O", "O", "O", "Nb", "Nb", "O", "O", "Mo", "Mo", "Mo", "Mo", "Mo", "Mo", "Mo", "Mo", "Mo", "Mo", "Mo", "Mo", "Mo", "Mo", "Mo", "Mo", "Mo", "Mo", "Mo", "Mo", "Mo", "Mo", "Mo", "Mo", "Mo", "Mo", "Mo", "Mo", "Mo", "Mo", "Mo", "Mo", "Mo", "Mo", "Mo", "Mo", "Mo", "Mo", "Mo", "Mo"], "positions_angstrom": [[5.2, 4.59, 5.5], [3.54, 11.22, 5.5], [5.746, 2.82, 6.123], [4.086, 9.451, 6.123], [0.238, 0.98, 5.635], [4.127, 7.611, 5.635], [2.701, 0.565, 6.574], [6.59, 7.196, 6.574], [1.877, 3.055, 6.653], [5.766, 9.686, 6.653], [4.892, 6.073, 6.728], [3.232, 12.704, 6.728], [4.564, 2.692, 7.504], [2.904, 9.323, 7.504], [3.436, 5.454, 7.614], [7.324, 12.084, 7.614], [2.927, 1.779, 7.975], [6.816, 8.409, 7.975], [6.145, 5.135, 8.11], [4.485, 11.765, 8.11], [1.062, 0.92, 8.455], [4.951, 7.551, 8.455], [3.86, 0.566, 9.093], [2.2, 7.197, 9.093], [2.033, 5.09, 9.238], [5.922, 11.721, 9.238], [2.501, 3.235, 9.247], [6.39, 9.866, 9.247], [5.294, 2.901, 10.424], [3.651, 9.479, 10.355], [0.142, 1.116, 10.184], [4.048, 7.625, 10.178], [3.889, 5.552, 10.285], [2.227, 12.185, 10.294], [1.1, 5.242, 10.972], [4.994, 11.842, 10.903], [1.551, 0.983, 11.414], [5.561, 7.699, 11.218], [4.667, 4.383, 11.661], [2.962, 10.869, 11.436], [4.404, 0.73, 11.749], [2.778, 7.326, 11.746], [3.024, 3.682, 12.204], [6.984, 10.166, 12.076], [2.95, -0.118, 12.402], [1.209, 6.734, 12.44], [5.438, 3.214, 13.161], [3.901, 9.095, 13.483], [4.991, 5.723, 12.993], [3.707, 11.672, 13.033], [1.845, 5.683, 14.106], [6.108, 12.122, 13.888], [1.736, 2.821, 13.359], [5.482, 10.073, 13.411], [2.295, 0.984, 13.943], [6.359, 8.126, 13.787], [6.472, 1.062, 15.601], [9.33, 1.315, 15.515], [7.557, 3.995, 15.524], [10.327, 3.604, 15.319], [8.65, 6.5, 15.551], [5.675, 6.49, 15.304], [9.355, 9.1, 15.506], [6.742, 9.068, 15.57], [10.372, 11.645, 15.583], [7.68, 11.789, 15.407], [7.355, -0.157, 17.638], [4.597, -0.166, 17.6], [8.427, 2.485, 17.622], [5.645, 2.532, 17.607], [9.448, 5.157, 17.574], [6.573, 5.188, 17.633], [10.394, 7.831, 17.647], [7.61, 7.746, 17.644], [11.348, 10.45, 17.64], [8.55, 10.452, 17.658], [6.496, 1.168, 19.81], [9.27, 1.168, 19.81], [7.496, 3.82, 19.81], [10.271, 3.82, 19.81], [8.497, 6.472, 19.81], [5.723, 6.472, 19.81], [9.498, 9.125, 19.81], [6.723, 9.125, 19.81], [10.498, 11.777, 19.81], [7.724, 11.777, 19.81], [7.383, -0.158, 22.033], [4.608, -0.158, 22.033], [8.383, 2.494, 22.033], [5.609, 2.494, 22.033], [9.384, 5.146, 22.033], [6.61, 5.146, 22.033], [10.384, 7.799, 22.033], [7.61, 7.799, 22.033], [11.385, 10.451, 22.033], [8.611, 10.451, 22.033]]}, "notes_on_the_results": {"warnings": ["The ceramic's top, from which the height is taken, is at its highest O, and 0.21 Å above the bare face's. Of the atoms in its outer 1 Å, 6 of 8 O have risen by 0.13 to 0.72 Å, 1 of 2 Nb has risen by 0.15 Å and 1 of 8 O has sunk by 0.11 Å. The rest have kept their heights within 0.1 Å."]}, "run_times": ["search of a film's placings with PET-MAD (96 atoms): 147 s on 16 vCPUs (AMD EPYC).", "r²SCAN+rVV10 relaxation of a slab, 5 runs (40 to 96 atoms): 28 to 387 s each on 16 vCPUs (AMD EPYC, Intel Xeon).", "r²SCAN+rVV10 levels of a slab (96 atoms): 144 s on 16 vCPUs (Intel Xeon)."]}